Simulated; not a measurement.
{"formula": "SrRuIrGa2", "space_group": "I-4m2", "property": "optical response and colour of a metal", "method": {"name": "r²SCAN", "program": "dft", "known_error": "In our tests on 21 metals, its reflectance near 633 nm missed the measured one by 4 percentage points in the median, but by 19 to 28 in copper, TiN and AuAl₂, and in an earlier test by 38 in VN."}, "notes": ["The spectrum is that of independent particles, without local fields or spin–orbit coupling. The free electrons' damping isn't calculated, but taken as 0.1 eV. The transitions between bands are smeared by 0.1 eV, and their lifetimes, which would smooth peaks and dips, are left out.", "A reflectance is a flat surface's at normal incidence, and the colour is that of its mirror reflection in daylight. They and ε are means over polarisations. The film is free-standing and has that mean ε, and the sunlight is AM1.5G. The sphere is far smaller than the wavelength, and a value for a range is a mean over photon energy.", "The lowest plasmon is taken as the first energy at which ε₁ rises through zero with an ε₂ under 2, or under 5 if that zero is sharp. The strongest peak of energy loss can lie far higher. Over 8 eV ε₁ often grazes zero, so the plasmon can be many eV wide, and another zero could have counted. Its energy hasn't been tested against measurement."], "structure": {"cell": {"a": 4.292, "c": 10.423}, "sites": [["Sr", "2a", 0, 0, 0], ["Ru", "2c", 0, 0.5, 0.25], ["Ir", "2d", 0, 0.5, 0.75], ["Ga", "4e", 0, 0, 0.3675]], "relaxed_in": "r²SCAN", "starting_structure": "a calculated one from the Alexandria database"}, "values": {"unscreened_plasma_energy_of_free_electrons_eV": 3.67, "least_unscreened_plasma_energy_over_polarisations_eV": 2.37, "polarisation_of_plasmon_and_onset": "across c", "lowest_plasmon_eV": 13.06, "interband_onset_eV": null, "reflectance_percent": {"450 nm": 45, "550 nm": 46, "633 nm": 48, "650 nm": 50}, "permittivity_at_633_nm": {"ε1": -1.7, "ε2": 12}, "interband_ε2": {"0.5 eV": 29, "0.75 eV": 41, "1 eV": 52, "1.25 eV": 31, "1.5 eV": 18, "2 eV": 12, "3 eV": 12, "5 eV": 6.0}, "plasmonic_quality_−ε1/ε2_at_633_nm": 0.14, "colour_CIELAB": {"L*": 73, "a*": 1, "b*": 1, "C*": 1}, "sunlight_absorbed_by_an_opaque_piece_percent": 43, "daylight_through_a_10_nm_film_percent": 34, "width_of_hyperbolic_range_eV": 0.0, "absorption_of_a_small_sphere_in_water_um2_per_um3": {"400 to 700 nm": 19, "700 to 1350 nm": 6.2}, "mean_interband_ε2_from_800_to_2500_nm": 36}, "ground_state": {"method": "r²SCAN", "program": "dft", "energy_above_hull_meV_per_atom": 64, "magnetic_order": "none"}, "notes_on_the_results": {"notes": ["The free electrons' plasma energy is 3.67 eV (4.2 across c and 2.4 along c). The plasmon is given for light polarised across c, where the crystal conducts best. That polarisation's ε₁ first rises through zero at 0.72 eV, but with an ε₂ of 47 that is too damped to count as a plasmon. The lowest zero that is sharp, or has little loss, is the plasmon at 13.06 eV.", "Up to 8 eV, the mean ε₂ of the transitions between bands has a local peak of 54 at 1.0 eV. For light polarised across c, the ε₂ of the transitions between bands is already over 1 at 0.3 eV, the lowest energy that is looked at, so no onset is given. A clear window, in which it stays under 1 just above the plasmon, is looked for only where the plasmon lies under 5 eV.", "At 633 nm, by axis, ε is −2.8 + 13i across c and 0.46 + 10i along c. Depending on the polarisation, it reflects 52% across c and 41% along c, a contrast of 10 points by the unrounded values.", "The absorption of a small sphere of it in water has no strong, clear peak between 0.5 and 5 eV, but rises to 82 μm² per μm³ by 5 eV. The sphere's plasmon needs ε₁ near −3.5 and a small ε₂.", "From 1.89 eV to 5.21 eV, ε₁ is negative for one polarisation and positive for another, and that is the widest of several such stretches. But to count as hyperbolic it has to be larger in size than ε₂ in both, and no such range is 0.05 eV wide. Within that stretch it comes nearest at 4.58 eV, where ε is −2.3 + 4.8i across c and 3.3 + 6.8i along c."]}, "run_times": {"this_property": ["r²SCAN single point with independent-particle optics (5 atoms, 600 k-points, 79 bands, k·p interpolation between the k-points): 66 s on 4 vCPUs (Intel Xeon)."]}}